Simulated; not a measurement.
{"formula": "K4AgPu3O12", "space_group": "C2/m", "property": "electric field gradients and quadrupole couplings", "method": {"name": "r²SCAN+U (U = 1 eV on Pu)", "program": "dft", "known_error": "In our tests on 74 crystals, none a known magnet or with a U, 83 quadrupole couplings lay typically 10% from the measured ones, but small ones can be far off, and in four salts with nearly degenerate d orbitals Fe's Mössbauer splittings were mostly 1.6 to 3 times too large."}, "notes": ["The gradients are for atoms at rest. Vzz is the tensor's principal value of largest size. A coupling is the size of eQVzz/h, for the isotope's tabulated quadrupole moment Q (Stone, IAEA, INDC(NDS)-0833, 2021). A site's number counts its element's sites in the structure's order.", "Spin–orbit coupling is left out, which can move the gradients at and beside Pu. In our tests it moved some heavy elements' by next to nothing, and Bi's in Bi₂Se₃ by over half.", "The gradients are those of the magnetic state, whose order, uneven filling of the orbitals or slight distortion can give a site a gradient or an asymmetry that the structure's symmetry forbids. Where it makes a site's atoms differ, the largest is given. An NQR line leaves out the hyperfine field of that order, which would split it.", "The remaining notes are on the crystal's structure and ground state.", "With spin–orbit coupling a gap in r²SCAN+U is usually too narrow, so it needn't be nearer the real one than the gap without.", "r²SCAN+U can choose the wrong magnetic order, or give one to a crystal that really has none.", "With a U, an order of the f orbitals can distort a crystal far more than it really does."], "caution": "Some of these results are doubtful; see the notes after them.", "structure": {"cell": {"a": 12.091, "b": 12.092, "c": 8.531, "beta": 90.01}, "sites": [["K", "4i", 0.25, 0, 0.2494], ["K", "4i", 0.2503, 0, 0.7497], ["K", "8j", 0.0002, 0.25, 0.7498], ["Ag", "2a", 0, 0, 0], ["Ag", "2d", 0, 0.5, 0.5], ["Pu", "2b", 0, 0.5, 0], ["Pu", "2c", 0, 0, 0.5], ["Pu", "4e", 0.25, 0.25, 0], ["Pu", "4f", 0.25, 0.25, 0.5], ["O", "4i", 0.0075, 0, 0.2796], ["O", "4i", 0.4933, 0, 0.2205], ["O", "8j", 0.1205, 0.379, 0.0081], ["O", "8j", 0.1209, 0.1206, 0.5086], ["O", "8j", 0.1397, 0.3566, 0.4948], ["O", "8j", 0.1432, 0.1399, 0.9919], ["O", "8j", 0.2499, 0.242, 0.25]], "relaxed_in": "r²SCAN+U (U = 1 eV on Pu)", "starting_structure": "a calculated one from the Alexandria database"}, "values": {"sites": {"K1": {"Vzz_1e21_V_per_m2": 1.01, "asymmetry": 0.3, "Vzz_axis": "at 90° to its shortest bond (to O)", "isotope": "39K", "quadrupole_coupling_size_MHz": 1.48, "highest_NQR_line_MHz": 0.75}, "K2": {"Vzz_1e21_V_per_m2": -0.83, "asymmetry": 0.88, "Vzz_axis": "at 30° to its shortest bond (to O)", "isotope": "39K", "quadrupole_coupling_size_MHz": 1.21, "highest_NQR_line_MHz": 0.677}, "K3": {"Vzz_1e21_V_per_m2": 0.78, "asymmetry": 0.64, "Vzz_axis": "at 82° to its shortest bond (to O)", "isotope": "39K", "quadrupole_coupling_size_MHz": 1.14, "highest_NQR_line_MHz": 0.605}, "Ag1": {"Vzz_1e21_V_per_m2": -1.14, "asymmetry": 0.62}, "Ag2": {"Vzz_1e21_V_per_m2": -1.13, "asymmetry": 0.7}, "Pu1": {"Vzz_1e21_V_per_m2": null}, "Pu2": {"Vzz_1e21_V_per_m2": null}, "Pu3": {"Vzz_1e21_V_per_m2": null}, "Pu4": {"Vzz_1e21_V_per_m2": null}, "O1": {"Vzz_1e21_V_per_m2": 7.06, "asymmetry": 0.02, "isotope": "17O", "quadrupole_coupling_size_MHz": 4.37, "highest_NQR_line_MHz": 1.31}, "O2": {"Vzz_1e21_V_per_m2": 7.06, "asymmetry": 0.02, "isotope": "17O", "quadrupole_coupling_size_MHz": 4.37, "highest_NQR_line_MHz": 1.31}, "O3": {"Vzz_1e21_V_per_m2": 5.15, "asymmetry": 0.11, "isotope": "17O", "quadrupole_coupling_size_MHz": 3.19, "highest_NQR_line_MHz": 0.953}, "O4": {"Vzz_1e21_V_per_m2": 5.15, "asymmetry": 0.09, "isotope": "17O", "quadrupole_coupling_size_MHz": 3.19, "highest_NQR_line_MHz": 0.954}, "O5": {"Vzz_1e21_V_per_m2": 5.94, "asymmetry": 0.13, "isotope": "17O", "quadrupole_coupling_size_MHz": 3.68, "highest_NQR_line_MHz": 1.1}, "O6": {"Vzz_1e21_V_per_m2": 5.94, "asymmetry": 0.13, "isotope": "17O", "quadrupole_coupling_size_MHz": 3.68, "highest_NQR_line_MHz": 1.1}, "O7": {"Vzz_1e21_V_per_m2": 3.99, "asymmetry": 0.03, "isotope": "17O", "quadrupole_coupling_size_MHz": 2.47, "highest_NQR_line_MHz": 0.74}}}, "ground_state": {"method": "r²SCAN+U", "program": "dft", "energy_above_hull_meV_per_atom": 14, "magnetic_order": "ferromagnetic", "kind_of_order_is_decided_in_this_method": false}, "notes_on_the_results": {"notes": ["In 10²¹ V/m², Vzz comes out as +76.5 (asymmetry 0.07) at Pu1, +76.6 (asymmetry 0.07) at Pu2, +81.1 (asymmetry 0.24) at Pu3 and +80.8 (asymmetry 0.24) at Pu4. That isn't given as a value, since the f shell may be partly filled, and this calculation can't be relied on for which of its orbitals are filled.", "Where the asymmetry is near 1, Vzz's sign and axis say little.", "The remaining notes are on the crystal's structure and ground state.", "The crystal's relaxation began in space group Im-3m with 20 atoms in the primitive cell, and didn't keep that symmetry.", "The ground state's moments on plutonium are the spins alone, without the orbital moments that spin–orbit coupling brings. The real moments on plutonium, and their order, may be quite different, or they may vanish.", "The electrons with a U may settle in several states, and this is the lowest that a search found in this cell.", "The ground state's band edges weren't searched for again with spin–orbit coupling, so its gap with that may be too wide."]}, "run_times": {"this_property": ["r²SCAN+U single point with electric field gradients (40 atoms, 54 k-points, spin-polarised): 2.9 min on 16 vCPUs (Intel Xeon)."]}}